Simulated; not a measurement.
{"formula": "Mn2AlB2", "space_group": "P4/mbm", "property": "surface energy and work function", "of": {"face": "(2 0 1)", "termination": "B, with Mn at 0.14 Å beneath it as cut"}, "method": {"name": "r²SCAN on a slab", "program": "dft", "known_error": "In our r²SCAN tests on four faces of Fe and Ni, work functions were 0.25 to 1.0 eV too low, and Fe's mean surface energy matched measurement; other magnets' are untested."}, "notes": ["The slab was started in the crystal's magnetic order, and no other was tried at the face.", "The surface stress is rough: in our test on one face of a metal, it went from 0.8 to 1.9 N/m with the mesh and the thickness.", "The moments are sizes, for each element's outermost atoms, however deep those lie. Each is within a sphere whose radius is about 0.4 of its atom's shortest bond, so a change in that bond at the face changes the value by that alone.", "The cut breaks 27.1 Mn–B (2.15 to 2.21 Å), 22.6 Mn–Mn (2.69 to 2.93 Å), 18.1 Mn–Al (2.50 Å), 9.0 Al–B (2.25 Å) and 4.5 Al–Al (2.81 Å) bonds per nm², for the two new faces together.", "The slab is bare and stoichiometric. A learned potential (PET-OMat) chose its cut and starting positions, from which r²SCAN relaxed it. A reconstruction may have been missed, and no other thickness was tried.", "The remaining notes are on the crystal's structure and ground state.", "r²SCAN can give a metal moments that are too large, or that the real one lacks, and can choose the wrong order."], "caution": "Some of these results are doubtful; see the notes after them.", "values": {"surface_energy_J_per_m2": 2.17, "work_function_eV": 4.77, "tensile_surface_stress_averaged_over_directions_N_per_m": -0.9, "outer_atoms_move_out_from_slab_middle_A": {"B": 0.03}, "moment_within_spheres_of_topmost_atoms_μB": {"Mn": 2.65}, "their_moment_within_spheres_in_the_crystal_μB": {"Mn": 1.11}}, "structure": {"cell": {"a": 5.583, "c": 2.814}, "sites": [["Mn", "4g", 0.1704, 0.6704, 0], ["Al", "2b", 0, 0, 0.5], ["B", "4h", 0.3857, 0.8857, 0.5]], "relaxed_in": "r²SCAN", "starting_structure": "a calculated one from the Alexandria database", "slab": {"atoms": 60, "thickness_A": 11.9, "surface_cell": {"a": 5.58, "b": 7.93, "gamma": 90.0}}}, "ground_state": {"method": "r²SCAN", "program": "dft", "energy_above_hull_meV_per_atom": 39, "magnetic_order": "antiferromagnetic"}, "notes_on_the_results": {"notes": ["Those differ slightly, which adds to the error of any difference between the runs, and can by itself fail a check.", "The remaining notes are on the crystal's structure and ground state.", "The crystal lies 39 meV per atom above another structure of this formula, a measured one (COD 1534243) in space group Cmmm."]}, "run_times": {"this_property": ["The learned potential PET-OMat, first guess at the structure, which DFT may not use (20 atoms): 10 s on 4 vCPUs (Intel Xeon).", "The learned potential PET-OMat, screening and relaxations of candidate slabs, 4 runs: from 50 s (at most 96 atoms, 1 face) to 3.5 min (at most 179 atoms, 6 faces) on 16 vCPUs, summing to 8.4 min.", "r²SCAN relaxation in a fixed cell, 3 runs (spin-polarised, cell with vacuum, 6 steps): from 46 s to 3.7 min (both of those: 60 atoms, 35 k-points) on 16 vCPUs, summing to 5.7 min.", "r²SCAN single point, 7 runs (spin-polarised): from 31 s (40 atoms, 100 k-points, cell with vacuum) to 5.3 min (60 atoms, 70 k-points, cell with vacuum) on 16 vCPUs, summing to 15 min.", "r²SCAN relaxation in a fixed cell, with its SCF unconverged (60 atoms, 35 k-points, spin-polarised, cell with vacuum): 31 min on 16 vCPUs (Intel Xeon).", "r²SCAN relaxation in a fixed cell (60 atoms, 35 k-points, spin-polarised, cell with vacuum, 7 steps): 94 min on 32 vCPUs (Intel Xeon).", "Together these used 66 vCPU-hours.", "These runs were for 4 cuts of its faces together."]}}